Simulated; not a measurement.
{"formula": "CoPt9Ga2", "space_group": "P4/mmm", "property": "Bader charges", "method": {"name": "r²SCAN, with Bader's analysis of the density", "program": "our DFT code", "known_error": "In our tests on over 100 crystals, our DFT code's and VASP's mean charges of an element differed by 0.01 e in the median, and by about 0.3 e at most, in perchlorates, where our DFT code's match a calculation with all the electrons."}, "notes": ["Sites are numbered by element in the order of the structure's list, and are given only where an element's atoms differ by 0.05 e or more.", "A Bader charge is not an oxidation state: in a salt it's usually smaller, and in an alloy it also counts how the atoms share the space.", "Our own script averages the atoms' charges, and gives any maximum of the density on a bond between two like atoms of a non-metal or metalloid to those atoms.", "Electrons between the atoms, as in an electride, count as an atom's unless the density has a maximum there.", "The values leave out spin–orbit coupling.", "The remaining notes are on the crystal's structure and ground state.", "r²SCAN puts the magnetic metals Cr, Fe and Co too low in energy beside many of their compounds, so one that has been made can seem unstable, most of all where that element is among its competing phases.", "r²SCAN can give a metal moments that are too large, or that the real one lacks, and can choose the wrong order."], "values": {"mean_charges_e": {"Co": 0.82, "Pt": -0.31, "Ga": 0.99}, "charges_of_unlike_sites_e": {"Pt1": -0.23, "Pt2": -0.33, "Pt3": -0.35, "Pt4": -0.3}, "mean_basin_volumes_Å3": {"Co": 9.7, "Pt": 16.4, "Ga": 10.2}}, "structure": {"cell": {"a": 3.894, "c": 11.711}, "sites": [["Co", "1a", 0, 0, 0], ["Pt", "1c", 0.5, 0.5, 0], ["Pt", "2e", 0, 0.5, 0.5], ["Pt", "2h", 0.5, 0.5, 0.3324], ["Pt", "4i", 0, 0.5, 0.1639], ["Ga", "2g", 0, 0, 0.3329]], "relaxed_in": "r²SCAN", "starting_structure": "a calculated one from the Alexandria database"}, "ground_state": {"method": "r²SCAN", "program": "our DFT code", "energy_above_hull_meV_per_atom": 23, "magnetic_order": "ferromagnetic"}, "run_times": {"this_property": ["Our DFT code, r²SCAN single point with Bader charges (12 atoms, 800 k-points, spin-polarised): 29 s on 16 vCPUs (AMD EPYC)."]}}